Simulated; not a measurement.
{"series": "The ions of unsaturated hydrocarbons, in the gas", "what_changes": "the carbon skeleton", "about": "These values are gathered from the members' own records, and the series may have further members that aren't given here. A pair of members is compared in the methods that have both. The methods disagree on it if two put it in opposite orders, each by more than any stated margin, and it's otherwise too close to tell if one is within that margin. Signs are counted likewise. A percentage is null where the mean size is within the margin. Agreement between methods doesn't show that they're right.", "quantities": [{"quantity": "the vertical ionisation energy, in eV", "methods_and_checks": ["Single points in PySCF, in a triple-zeta basis with diffuse functions (quadruple zeta for CCSD(T)), on ωB97X-D3(BJ) structures, with a shared spin–orbit shift and, unless the value is vertical, zero-point energy. A member may never have been made. The check that follows covers only the members that are marked as within it. On 58 measured vertical ionisation energies of main-group molecules (all closed-shell, and mostly halides, hydrides and organics), ωB97M-V is off by a mean of 0.14 eV (1.3%), which passes the limit of 3% that was set beforehand, as do its trends."], "members": [{"member": "C2H2 (acetylene)", "note": "It's within the check.", "ωB97M-V": 11.3, "PBE0-D3(BJ)": 11.29, "r²SCAN-D4": 11.26, "B2GP-PLYP-D3(BJ)": 11.39, "CCSD(T)": 11.52}, {"member": "C2H4 (ethylene)", "note": "It's within the check.", "ωB97M-V": 10.53, "PBE0-D3(BJ)": 10.51, "r²SCAN-D4": 10.5, "B2GP-PLYP-D3(BJ)": 10.54, "CCSD(T)": 10.75}, {"member": "CH3C≡CH (propyne)", "note": "It's within the check.", "ωB97M-V": 10.31, "PBE0-D3(BJ)": 10.26, "r²SCAN-D4": 10.17, "B2GP-PLYP-D3(BJ)": 10.45, "CCSD(T)": 10.59}, {"member": "CH2=C=CH2 (allene)", "note": "It's within the check.", "ωB97M-V": 10.08, "PBE0-D3(BJ)": 10.04, "r²SCAN-D4": 9.97, "B2GP-PLYP-D3(BJ)": 10.17, "CCSD(T)": 10.31}, {"member": "C3H6 (propene)", "note": "It's within the check.", "ωB97M-V": 9.79, "PBE0-D3(BJ)": 9.72, "r²SCAN-D4": 9.66, "B2GP-PLYP-D3(BJ)": 9.84, "CCSD(T)": 10.04}, {"member": "MeC≡CMe (2-butyne)", "note": "It's within the check.", "ωB97M-V": 9.52, "PBE0-D3(BJ)": 9.44, "r²SCAN-D4": 9.32, "B2GP-PLYP-D3(BJ)": 9.67, "CCSD(T)": 9.83}, {"member": "1,3-C4H6 (1,3-butadiene)", "note": "It's within the check.", "ωB97M-V": 8.98, "PBE0-D3(BJ)": 8.9, "r²SCAN-D4": 8.85, "B2GP-PLYP-D3(BJ)": 9.03, "CCSD(T)": 9.28}, {"member": "1-C4H8 (1-butene)", "note": "It's within the check.", "ωB97M-V": 9.67, "PBE0-D3(BJ)": 9.58, "r²SCAN-D4": 9.52, "B2GP-PLYP-D3(BJ)": 9.72, "CCSD(T)": 9.92}, {"member": "Me2C=CH2 (isobutene)", "note": "It's within the check.", "ωB97M-V": 9.29, "PBE0-D3(BJ)": 9.21, "r²SCAN-D4": 9.13, "B2GP-PLYP-D3(BJ)": 9.35, "CCSD(T)": 9.56}, {"member": "CpH (cyclopentadiene)", "note": "It's within the check.", "ωB97M-V": 8.51, "PBE0-D3(BJ)": 8.45, "r²SCAN-D4": 8.38, "B2GP-PLYP-D3(BJ)": 8.57, "CCSD(T)": 8.77}, {"member": "isoprene (2-methyl-1,3-butadiene)", "note": "It's within the check.", "ωB97M-V": 8.76, "PBE0-D3(BJ)": 8.66, "r²SCAN-D4": 8.59, "B2GP-PLYP-D3(BJ)": 8.82, "CCSD(T)": 9.06}, {"member": "C6H6 (benzene)", "note": "It's within the check.", "ωB97M-V": 9.31, "PBE0-D3(BJ)": 9.27, "r²SCAN-D4": 9.24, "B2GP-PLYP-D3(BJ)": 9.35, "CCSD(T)": 9.46}, {"member": "chd (1,3-cyclohexadiene)", "note": "It's within the check.", "ωB97M-V": 8.2, "PBE0-D3(BJ)": 8.1, "r²SCAN-D4": 8.02, "B2GP-PLYP-D3(BJ)": 8.27, "CCSD(T)": 8.5}, {"member": "cyclohexene", "note": "It's within the check.", "ωB97M-V": 8.99, "PBE0-D3(BJ)": 8.89, "r²SCAN-D4": 8.8, "B2GP-PLYP-D3(BJ)": 9.07, "CCSD(T)": 9.27}, {"member": "EtC≡CEt (3-hexyne)", "note": "It's within the check.", "ωB97M-V": 9.25, "PBE0-D3(BJ)": 9.14, "r²SCAN-D4": 9.0, "B2GP-PLYP-D3(BJ)": 9.41, "CCSD(T)": 9.57}, {"member": "1-C6H12 (1-hexene)", "note": "It's within the check.", "ωB97M-V": 9.52, "PBE0-D3(BJ)": 9.36, "r²SCAN-D4": 9.21, "B2GP-PLYP-D3(BJ)": 9.57, "CCSD(T)": 9.78}, {"member": "norbornadiene (bicyclo[2.2.1]hepta-2,5-diene)", "note": "It's within the check.", "ωB97M-V": 8.6, "PBE0-D3(BJ)": 8.41, "r²SCAN-D4": 8.3, "B2GP-PLYP-D3(BJ)": 8.54, "CCSD(T)": 8.81}, {"member": "cod (1,5-cyclooctadiene)", "note": "It's within the check.", "ωB97M-V": 8.93, "PBE0-D3(BJ)": 8.61, "r²SCAN-D4": 8.43, "B2GP-PLYP-D3(BJ)": 9.01, "CCSD(T)": 9.19}, {"member": "α-terpinene (1-isopropyl-4-methyl-1,3-cyclohexadiene)", "note": "It's within the check.", "ωB97M-V": 7.53, "PBE0-D3(BJ)": 7.4, "r²SCAN-D4": 7.31, "B2GP-PLYP-D3(BJ)": 7.59, "CCSD(T)": 7.83}], "agreement": {"margin": 0.05, "all methods": {"on_each_member's_sign": {"agree": 19, "disagree": 0}, "on_each_pair's_order": {"agree": 160, "disagree": 5, "too_close_to_tell": 6}}, "PBE0-D3(BJ) against ωB97M-V": {"on_each_member's_sign": {"agree": 19, "disagree": 0}, "on_each_pair's_order": {"agree": 164, "disagree": 0, "too_close_to_tell": 7}, "mean_difference": -0.0963, "mean_absolute_difference_as_percent_of_the_mean_size": 1.0, "mean_absolute_difference_in_changes_between_members_as_percent_of_their_mean_size": 7.2}, "r²SCAN-D4 against ωB97M-V": {"on_each_member's_sign": {"agree": 19, "disagree": 0}, "on_each_pair's_order": {"agree": 162, "disagree": 2, "too_close_to_tell": 7}, "mean_difference": -0.179, "mean_absolute_difference_as_percent_of_the_mean_size": 1.9, "mean_absolute_difference_in_changes_between_members_as_percent_of_their_mean_size": 11.6}, "B2GP-PLYP-D3(BJ) against ωB97M-V": {"on_each_member's_sign": {"agree": 19, "disagree": 0}, "on_each_pair's_order": {"agree": 163, "disagree": 1, "too_close_to_tell": 7}, "mean_difference": 0.0679, "mean_absolute_difference_as_percent_of_the_mean_size": 0.8, "mean_absolute_difference_in_changes_between_members_as_percent_of_their_mean_size": 5.3}, "CCSD(T) against ωB97M-V": {"on_each_member's_sign": {"agree": 19, "disagree": 0}, "on_each_pair's_order": {"agree": 164, "disagree": 1, "too_close_to_tell": 6}, "mean_difference": 0.262, "mean_absolute_difference_as_percent_of_the_mean_size": 2.8, "mean_absolute_difference_in_changes_between_members_as_percent_of_their_mean_size": 4.8}}}, {"quantity": "the adiabatic ionisation energy, in eV", "methods_and_checks": ["Single points in PySCF, in a triple-zeta basis with diffuse functions (quadruple zeta for CCSD(T)), on ωB97X-D3(BJ) structures, with a shared spin–orbit shift and, unless the value is vertical, zero-point energy. A member may never have been made. Each ion has the lowest form that any start reached. Other isomers weren't searched for, and may lie lower. The check that follows covers only the members that are marked as within it. On 34 measured adiabatic ionisation energies of main-group molecules (mostly small hydrides, halides and alkyls, and none of Ga, In, Sn or Zn), ωB97M-V is off by a mean of 0.16 eV (1.6%), which passes the limit of 3% that was set beforehand, as do its trends."], "members": [{"member": "C2H2 (acetylene)", "note": "It's within the check.", "ωB97M-V": 11.16, "PBE0-D3(BJ)": 11.15, "r²SCAN-D4": 11.11, "B2GP-PLYP-D3(BJ)": 11.25, "CCSD(T)": 11.34}, {"member": "C2H4 (ethylene)", "note": "It's within the check.", "ωB97M-V": 10.23, "PBE0-D3(BJ)": 10.21, "r²SCAN-D4": 10.17, "B2GP-PLYP-D3(BJ)": 10.28, "CCSD(T)": 10.47}, {"member": "CH3C≡CH (propyne)", "note": "It's within the check.", "ωB97M-V": 10.05, "PBE0-D3(BJ)": 9.97, "r²SCAN-D4": 9.87, "B2GP-PLYP-D3(BJ)": 10.17, "CCSD(T)": 10.3}, {"member": "CH2=C=CH2 (allene)", "note": "It's within the check.", "ωB97M-V": 9.44, "PBE0-D3(BJ)": 9.4, "r²SCAN-D4": 9.3, "B2GP-PLYP-D3(BJ)": 9.52, "CCSD(T)": 9.66}, {"member": "C3H6 (propene)", "note": "It's within the check.", "ωB97M-V": 9.44, "PBE0-D3(BJ)": 9.37, "r²SCAN-D4": 9.3, "B2GP-PLYP-D3(BJ)": 9.5, "CCSD(T)": 9.69}, {"member": "MeC≡CMe (2-butyne)", "note": "It's within the check.", "ωB97M-V": 9.22, "PBE0-D3(BJ)": 9.11, "r²SCAN-D4": 8.98, "B2GP-PLYP-D3(BJ)": 9.36, "CCSD(T)": 9.52}, {"member": "1,3-C4H6 (1,3-butadiene)", "note": "It's within the check.", "ωB97M-V": 8.76, "PBE0-D3(BJ)": 8.68, "r²SCAN-D4": 8.62, "B2GP-PLYP-D3(BJ)": 8.81, "CCSD(T)": 9.03}, {"member": "1-C4H8 (1-butene)", "note": "It's within the check.", "ωB97M-V": 9.29, "PBE0-D3(BJ)": 9.2, "r²SCAN-D4": 9.13, "B2GP-PLYP-D3(BJ)": 9.35, "CCSD(T)": 9.55}, {"member": "Me2C=CH2 (isobutene)", "note": "It's within the check.", "ωB97M-V": 8.92, "PBE0-D3(BJ)": 8.83, "r²SCAN-D4": 8.74, "B2GP-PLYP-D3(BJ)": 8.98, "CCSD(T)": 9.19}, {"member": "CpH (cyclopentadiene)", "note": "It's within the check.", "ωB97M-V": 8.29, "PBE0-D3(BJ)": 8.21, "r²SCAN-D4": 8.14, "B2GP-PLYP-D3(BJ)": 8.35, "CCSD(T)": 8.54}, {"member": "isoprene (2-methyl-1,3-butadiene)", "note": "It's within the check.", "ωB97M-V": 8.55, "PBE0-D3(BJ)": 8.45, "r²SCAN-D4": 8.37, "B2GP-PLYP-D3(BJ)": 8.61, "CCSD(T)": 8.82}, {"member": "C6H6 (benzene)", "note": "It's within the check.", "ωB97M-V": 9.08, "PBE0-D3(BJ)": 9.06, "r²SCAN-D4": 9.02, "B2GP-PLYP-D3(BJ)": 9.14, "CCSD(T)": 9.23}, {"member": "chd (1,3-cyclohexadiene)", "note": "It's within the check.", "ωB97M-V": 7.93, "PBE0-D3(BJ)": 7.8, "r²SCAN-D4": 7.72, "B2GP-PLYP-D3(BJ)": 8.0, "CCSD(T)": 8.23}, {"member": "cyclohexene", "note": "It's within the check.", "ωB97M-V": 8.63, "PBE0-D3(BJ)": 8.52, "r²SCAN-D4": 8.43, "B2GP-PLYP-D3(BJ)": 8.72, "CCSD(T)": 8.92}, {"member": "EtC≡CEt (3-hexyne)", "note": "It's within the check.", "ωB97M-V": 8.97, "PBE0-D3(BJ)": 8.83, "r²SCAN-D4": 8.69, "B2GP-PLYP-D3(BJ)": 9.11, "CCSD(T)": 9.27}, {"member": "1-C6H12 (1-hexene)", "note": "It's within the check.", "ωB97M-V": 9.15, "PBE0-D3(BJ)": 8.98, "r²SCAN-D4": 8.82, "B2GP-PLYP-D3(BJ)": 9.15, "CCSD(T)": 9.35}, {"member": "norbornadiene (bicyclo[2.2.1]hepta-2,5-diene)", "note": "It's within the check.", "ωB97M-V": 8.15, "PBE0-D3(BJ)": 7.99, "r²SCAN-D4": 7.92, "B2GP-PLYP-D3(BJ)": 8.12, "CCSD(T)": 8.35}, {"member": "cod (1,5-cyclooctadiene)", "note": "It's within the check.", "ωB97M-V": 8.54, "PBE0-D3(BJ)": 8.34, "r²SCAN-D4": 8.24, "B2GP-PLYP-D3(BJ)": 8.52, "CCSD(T)": 8.75}, {"member": "α-terpinene (1-isopropyl-4-methyl-1,3-cyclohexadiene)", "note": "It's within the check.", "ωB97M-V": 7.26, "PBE0-D3(BJ)": 7.11, "r²SCAN-D4": 7.02, "B2GP-PLYP-D3(BJ)": 7.31, "CCSD(T)": 7.56}], "agreement": {"margin": 0.05, "all methods": {"on_each_member's_sign": {"agree": 19, "disagree": 0}, "on_each_pair's_order": {"agree": 162, "disagree": 1, "too_close_to_tell": 8}}, "PBE0-D3(BJ) against ωB97M-V": {"on_each_member's_sign": {"agree": 19, "disagree": 0}, "on_each_pair's_order": {"agree": 166, "disagree": 1, "too_close_to_tell": 4}, "mean_difference": -0.0974, "mean_absolute_difference_as_percent_of_the_mean_size": 1.1, "mean_absolute_difference_in_changes_between_members_as_percent_of_their_mean_size": 6.3}, "r²SCAN-D4 against ωB97M-V": {"on_each_member's_sign": {"agree": 19, "disagree": 0}, "on_each_pair's_order": {"agree": 166, "disagree": 1, "too_close_to_tell": 4}, "mean_difference": -0.183, "mean_absolute_difference_as_percent_of_the_mean_size": 2.0, "mean_absolute_difference_in_changes_between_members_as_percent_of_their_mean_size": 9.2}, "B2GP-PLYP-D3(BJ) against ωB97M-V": {"on_each_member's_sign": {"agree": 19, "disagree": 0}, "on_each_pair's_order": {"agree": 164, "disagree": 0, "too_close_to_tell": 7}, "mean_difference": 0.0626, "mean_absolute_difference_as_percent_of_the_mean_size": 0.8, "mean_absolute_difference_in_changes_between_members_as_percent_of_their_mean_size": 5.1}, "CCSD(T) against ωB97M-V": {"on_each_member's_sign": {"agree": 19, "disagree": 0}, "on_each_pair's_order": {"agree": 165, "disagree": 0, "too_close_to_tell": 6}, "mean_difference": 0.248, "mean_absolute_difference_as_percent_of_the_mean_size": 2.8, "mean_absolute_difference_in_changes_between_members_as_percent_of_their_mean_size": 5.2}}}, {"quantity": "the peak of the total cross section for ionisation by electrons, in Å²", "methods_and_checks": ["The binary-encounter-Bethe (BEB) model, on PySCF's Hartree–Fock orbitals with its threshold moved to DFT's ionisation energy, or on G₀W₀'s levels from ωB97X-D3(BJ). Both have core potentials beyond Ne. On 13 measured peak cross sections of main-group molecules (etchants, CO2 and halides of Si, Ga, Ge and Sn), BEB on Hartree–Fock's levels is off by a mean of 1.54 Å² (20.6%), and it misses the limits that were set beforehand (20% in values, 50% in their differences, and 85% of those with the right sign). On those 13, BEB on G₀W₀'s levels is off by 22.7%, and misses the limits too. On 7 more (alcohols, oxides of nitrogen and C2H2), which are too few to judge, the two are off by 12.5% and 20.6%, or 16.1% and 19.5% with a rough value for SiMe4."], "members": [{"member": "C2H2 (acetylene)", "BEB on Hartree–Fock's levels": 4.44, "BEB on G₀W₀'s levels": 4.58}, {"member": "C2H4 (ethylene)", "BEB on Hartree–Fock's levels": 5.14, "BEB on G₀W₀'s levels": 5.51}, {"member": "CH3C≡CH (propyne)", "BEB on Hartree–Fock's levels": 7.05, "BEB on G₀W₀'s levels": 7.39}, {"member": "CH2=C=CH2 (allene)", "BEB on Hartree–Fock's levels": 7.1, "BEB on G₀W₀'s levels": 7.5}, {"member": "C3H6 (propene)", "BEB on Hartree–Fock's levels": 7.7, "BEB on G₀W₀'s levels": 8.34}, {"member": "MeC≡CMe (2-butyne)", "BEB on Hartree–Fock's levels": 9.77, "BEB on G₀W₀'s levels": 10.4}, {"member": "1,3-C4H6 (1,3-butadiene)", "BEB on Hartree–Fock's levels": 9.45, "BEB on G₀W₀'s levels": 10.3}, {"member": "1-C4H8 (1-butene)", "BEB on Hartree–Fock's levels": 10.2, "BEB on G₀W₀'s levels": 11.2}, {"member": "Me2C=CH2 (isobutene)", "BEB on Hartree–Fock's levels": 10.2, "BEB on G₀W₀'s levels": 11.2}, {"member": "CpH (cyclopentadiene)", "BEB on Hartree–Fock's levels": 11.2, "BEB on G₀W₀'s levels": 12.4}, {"member": "isoprene (2-methyl-1,3-butadiene)", "BEB on Hartree–Fock's levels": 12.1, "BEB on G₀W₀'s levels": 13.3}, {"member": "C6H6 (benzene)", "BEB on Hartree–Fock's levels": 12.7, "BEB on G₀W₀'s levels": 14.2}, {"member": "chd (1,3-cyclohexadiene)", "BEB on Hartree–Fock's levels": 13.9, "BEB on G₀W₀'s levels": 15.4}, {"member": "cyclohexene", "BEB on Hartree–Fock's levels": 14.6, "BEB on G₀W₀'s levels": 16.3}, {"member": "EtC≡CEt (3-hexyne)", "BEB on Hartree–Fock's levels": 14.9, "BEB on G₀W₀'s levels": 16.1}, {"member": "1-C6H12 (1-hexene)", "BEB on Hartree–Fock's levels": 15.4, "BEB on G₀W₀'s levels": 17.0}, {"member": "norbornadiene (bicyclo[2.2.1]hepta-2,5-diene)", "BEB on Hartree–Fock's levels": 15.7, "BEB on G₀W₀'s levels": 17.5}, {"member": "cod (1,5-cyclooctadiene)", "BEB on Hartree–Fock's levels": 19.0, "BEB on G₀W₀'s levels": 21.3}, {"member": "α-terpinene (1-isopropyl-4-methyl-1,3-cyclohexadiene)", "BEB on Hartree–Fock's levels": 24.1, "BEB on G₀W₀'s levels": 27.2}], "agreement": {"BEB on G₀W₀'s levels against BEB on Hartree–Fock's levels": {"on_each_member's_sign": {"agree": 19, "disagree": 0}, "on_each_pair's_order": {"agree": 169, "disagree": 1, "too_close_to_tell": 1}, "mean_difference": 1.18, "mean_absolute_difference_as_percent_of_the_mean_size": 10.0, "mean_absolute_difference_in_changes_between_members_as_percent_of_their_mean_size": 15.0}}}, {"quantity": "the mean static electronic polarisability, in Å³", "methods_and_checks": ["ωB97M-V without its VV10 term, in PySCF, with all electrons in x2c-TZVPPall and diffuse functions. The polarisability is the electronic part alone, from the dipole in small static fields. The check that follows covers only the members that are marked as within it. On 16 measured polarisabilities (of hydrides, halides, three metallocenes and OsO4), ωB97M-V is off by a mean of 0.31 Å³ (3.6%), which passes the limit of 6% that was set beforehand, as do its trends."], "members": [{"member": "C2H2 (acetylene)", "note": "It's within the check.", "ωB97M-V": 3.48}, {"member": "C2H4 (ethylene)", "note": "It's within the check.", "ωB97M-V": 4.15}, {"member": "CH3C≡CH (propyne)", "note": "It's within the check.", "ωB97M-V": 5.44}, {"member": "CH2=C=CH2 (allene)", "note": "It's within the check.", "ωB97M-V": 6.09}, {"member": "C3H6 (propene)", "note": "It's within the check.", "ωB97M-V": 6.02}, {"member": "MeC≡CMe (2-butyne)", "note": "It's within the check.", "ωB97M-V": 7.46}, {"member": "1,3-C4H6 (1,3-butadiene)", "note": "It's within the check.", "ωB97M-V": 8.35}, {"member": "1-C4H8 (1-butene)", "note": "It's within the check.", "ωB97M-V": 7.72}, {"member": "Me2C=CH2 (isobutene)", "note": "It's within the check.", "ωB97M-V": 7.86}, {"member": "CpH (cyclopentadiene)", "note": "It's within the check.", "ωB97M-V": 8.54}, {"member": "isoprene (2-methyl-1,3-butadiene)", "note": "It's within the check.", "ωB97M-V": 10.2}, {"member": "C6H6 (benzene)", "note": "It's within the check.", "ωB97M-V": 10.2}, {"member": "chd (1,3-cyclohexadiene)", "note": "It's within the check.", "ωB97M-V": 10.6}, {"member": "cyclohexene", "note": "It's within the check.", "ωB97M-V": 10.6}, {"member": "EtC≡CEt (3-hexyne)", "note": "It's within the check.", "ωB97M-V": 11.4}, {"member": "1-C6H12 (1-hexene)", "note": "It's within the check.", "ωB97M-V": 11.6}, {"member": "norbornadiene (bicyclo[2.2.1]hepta-2,5-diene)", "note": "It's within the check.", "ωB97M-V": 11.1}, {"member": "cod (1,5-cyclooctadiene)", "note": "It's within the check.", "ωB97M-V": 14.1}, {"member": "α-terpinene (1-isopropyl-4-methyl-1,3-cyclohexadiene)", "note": "It's within the check.", "ωB97M-V": 18.4}]}]}